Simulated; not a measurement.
{"capacitor": "A film of wurtzite Al₀.₆₇Sc₀.₃₃N (0001), 8 cation planes thick, at the polar bulk's lattice, between Pd(001) electrodes", "model": "It's a periodic stack at 0 K, which starts as one domain with abrupt, coherent interfaces, though the search may move their outermost anions. One slab of the electrode joins the film's top to the next image's bottom, which shorts the capacitor. The cell's area is 82.9 Å², each plane has 9 of the film's cations, and the electrodes are strained onto it. The alloy is one ordered arrangement, with the same composition in every layer, and its rarer cations in zigzag chains of neighbours across the film, so its gap can differ from a random alloy's. Unless a change is named, the film starts stoichiometric, in whole bilayers. Polarisation is counted from the flat, layered form's, so it points to the metal-polar face.", "method": "Plane-wave PAW DFT in VASP 6.6.1 at 520 eV, with 3 irreducible k-points, Gaussian smearing of 0.15 eV and no spin. For each face the learned potential PET-MAD proposed structures, from a basin-hopping search of the registry and the outermost atoms' places, at one orientation of the electrode. Where it found several low ones, they were ranked by three DFT steps each, in a film of 6 cation planes whose middle was held as in the bulk. The whole stack's atoms and its third cell vector were then relaxed in r²SCAN+rVV10, with PET-MAD proposing the steps. Every other method is a single point on that structure. A barrier is the distance from the Fermi level to the film's band edge, extrapolated to its outermost cations along the straight line of the electrostatic potential at its middle's atoms, whose slope is the field. In a polar (001) fluorite that line is fitted with a tail from each face, which falls to 31% a plane, so its field is the one that the middle would have without the faces' distortions. r²SCAN+rVV10's edges are those of a crystal that repeats the film's middle, on a Γ-centred mesh and without spin–orbit coupling. Each other method's edges are those, moved by its difference from r²SCAN+rVV10 in the bulk. r²SCAN+rVV10, PBEsol, LDA and RPBE, whose gaps are too small, are each self-consistent in the whole stack, as is TASK, whose gap is wider. The values with HSE06's edges keep r²SCAN+rVV10's potential and Fermi level in the stack. The polarisation is the Berry phase of the crystal that repeats the middle, and the displacement field adds the electrons' response to the film's field, by PBEsol's optical permittivity. A layer's offset is null where it lacks a fifth or more of the bulk's anions. A contact is a pair within 1.2 times the sum of its covalent radii, and isn't a bond where anions lie between two metals.", "known_errors": "These ideal interfaces miss our marks against measured ones, which are rough, oxidised and full of defects. Our 52 barriers with HSE06's edges are a mean of 0.6 eV (28%) off, counting three that we couldn't calculate as wholly wrong, and their changes between electrodes 0.47 eV (94%), with 71% of signs right. In GaN the Fermi level always came out too near the valence band, by up to 1.2 eV. In our own tests, HSE06 in the whole stack differed from its edges alone by a mean of 0.15 eV, and by up to 0.7 (25%). An electrode twice as thick moved two stacks' barriers by up to 0.07 eV (3%), and Quantum ESPRESSO matched VASP's PBEsol barriers to a mean of 0.01 eV (under 1%). The barriers' changes on switching also miss our mark. Eight are a mean of 0.7 eV (130%) from measured ones, which is worse than guessing no change. SrRuO₃'s screening length on BaTiO₃ is 2.1 and 3.4 times two measured ones. An electrode twice as thick moved two stacks' changes by 0.05 eV (14 and 10%). Faces of nearly the same energy can have very different barriers, and the search can miss a lower one. Between HfO₂, Hf₀.₅Zr₀.₅O₂ and ZrO₂ on one electrode, beyond the usual shift between those films, 30% of the barriers differed by over 0.25 eV (14% of their mean), and the worst by 2.5 eV, which can reverse the change on switching. So such a difference may come from the face that was found, and not from the film or electrode.", "numerical_checks": "The relaxation took 8 DFT points, and left a largest force of 0.027 eV/Å. A single point with spin ended with moments of up to 0.37 µB, on Pd, and an energy 0.168 eV a cell lower. A finer k-mesh moves PBEsol's barriers by up to 0.006 eV (0.2% of its gap), and the voltage across the film from -0.501 to -0.497 V (by 1%). Spin moves r²SCAN+rVV10's barriers by up to 0.014 eV (0.4% of its gap), and the voltage across the film from -0.548 to -0.563 V (by 3%).", "doubts": ["The electrode is strained by up to 6.7%."], "the_film's_bulk": {"lattice": "stress-free", "atoms_in_its_cell": 12, "that_cell's_r²SCAN+rVV10_edges_A": [5.636, 5.657, 4.96], "angles_deg": [90.0, 90.0, 119.9], "gaps_eV": {"r²SCAN+rVV10": 3.28, "PBEsol": 2.8, "LDA": 2.75, "RPBE": 2.94, "TASK": 3.93, "HSE06": 4.2}, "the_polar_phase's_r²SCAN+rVV10_polarisation_across_the_film_uC_per_cm2": 106.3, "its_PBEsol_optical_permittivity": 5.7}, "the_electrodes": {"crystal": "fcc Pd", "face": "Pd(001)", "r²SCAN+rVV10_bulk_a_b_c_A": [3.899, 3.899, 3.899], "principal_strains_to_fit_the_film_percent": [6.7, 2.2], "atomic_planes": 5, "atoms_in_its_first_plane": {"Pd": 10}}, "on_switching": {"about": "The downward state is the upward one inverted. Each polarity has its own lowest interfaces, so these include any change in their bonding or registry, which a real electrode may not follow. The effective screening length is ε₀ times the barrier's change over the displacement field's, and is negative where that bonding outweighs the imperfect screening.", "either_electrode": {"electron_barrier_with_the_polarisation_pointing_away_less_towards_it_eV": {"r²SCAN+rVV10": 0.55, "PBEsol": 0.5, "LDA": 0.51, "RPBE": 0.51, "TASK": 0.63, "the_methods_agree_in_sign": "yes", "PBEsol_on_a_finer_k-mesh": 0.5, "r²SCAN+rVV10_with_spin": 0.56}, "r²SCAN+rVV10_effective_screening_length_A": 0.024}}, "polarised_upwards": {"outcome": "It stays polar, with 96% of the bulk's polarisation across its middle.", "between_the_outermost_cation_planes_A": 17.33, "barriers_at_the_bottom_and_top_eV": {"HSE06's edges on r²SCAN+rVV10's line-up": {"for_electrons": [2.35, 1.8], "for_holes": [1.69, 2.24]}, "r²SCAN+rVV10": {"for_electrons": [2.01, 1.47], "for_holes": [1.12, 1.67]}, "PBEsol": {"for_electrons": [1.69, 1.19], "for_holes": [0.95, 1.45]}, "LDA": {"for_electrons": [1.66, 1.15], "for_holes": [0.93, 1.44]}, "RPBE": {"for_electrons": [1.79, 1.28], "for_holes": [0.99, 1.51]}, "TASK": {"for_electrons": [2.51, 1.89], "for_holes": [1.26, 1.89]}, "PBEsol_on_a_finer_k-mesh": {"for_electrons": [1.69, 1.2], "for_holes": [0.95, 1.45]}, "r²SCAN+rVV10_with_spin": {"for_electrons": [2.03, 1.47], "for_holes": [1.1, 1.67]}}, "upward_field_in_the_film_MV_per_cm": {"r²SCAN+rVV10": -3.2, "PBEsol": -2.9, "LDA": -2.9, "RPBE": -3.0, "TASK": -3.6}, "r²SCAN+rVV10_in_the_middle": {"upward_polarisation_of_its_structure_at_no_field_uC_per_cm2": 102.2, "upward_displacement_field_uC_per_cm2": 100.6, "strain_across_the_film_percent": -0.3}, "r²SCAN+rVV10_cation_planes_from_the_bottom": {"height_A": [0.0, 2.47, 4.94, 7.41, 9.89, 12.36, 14.81, 17.33], "cations'_offset_above_their_layer's_anions_A": [0.42, 0.48, 0.48, 0.48, 0.49, 0.48, 0.47, 0.54], "that_offset_in_the_bulk_A": [0.5, 0.5, 0.5, 0.5, 0.5, 0.5, 0.5, 0.5], "states_at_the_Fermi_level_per_eV_and_cation": [0.032, 0.0079, 0.00076, 0.00021, 0.00029, 0.0011, 0.01, 0.02], "cations'_mean_Bader_charge_e": [2.21, 2.23, 2.23, 2.23, 2.23, 2.22, 2.23, 2.16]}, "r²SCAN+rVV10_interfaces": {"bottom": {"outermost_cations_to_the_electrode's_first_plane_A": 2.42, "that_plane's_buckling_A": 0.57, "outermost_non-metals'_heights_beyond_those_cations_A": {"N": [0.12, 0.17, 0.28, 0.29, 0.46, 0.49, 0.64, 0.66, 0.67]}, "contacts_from_the_film_to_the_electrode": [{"pair": "N–Pd", "per_nm2": 13.3, "shortest_and_mean_A": [2.0, 2.18]}, {"pair": "Al–Pd", "per_nm2": 12.1, "shortest_and_mean_A": [2.59, 2.92]}, {"pair": "Sc–Pd", "per_nm2": 13.3, "shortest_and_mean_A": [2.72, 3.17]}], "Bader_charge_of_the_electrode's_nearer_half_e_per_nm2": 0.86, "outermost_non-metals'_mean_Bader_charges_e": {"N": -1.86}, "search": "Of 192 structures relaxed on PET-MAD, no other was distinct and low enough to try in DFT."}, "top": {"outermost_cations_to_the_electrode's_first_plane_A": 2.1, "that_plane's_buckling_A": 0.67, "outermost_non-metals'_heights_beyond_those_cations_A": {"N": [-0.65, -0.63, -0.55, -0.55, -0.52, -0.52, -0.51, -0.49, -0.45]}, "contacts_from_the_film_to_the_electrode": [{"pair": "N–Pd", "per_nm2": 2.4, "shortest_and_mean_A": [2.39, 2.44]}, {"pair": "Al–Pd", "per_nm2": 18.1, "shortest_and_mean_A": [2.48, 2.69]}, {"pair": "Sc–Pd", "per_nm2": 15.7, "shortest_and_mean_A": [2.61, 3.02]}], "Bader_charge_of_the_electrode's_nearer_half_e_per_nm2": -4.86, "outermost_non-metals'_mean_Bader_charges_e": {"N": -2.15}, "search": "PET-MAD relaxed 192 structures, and DFT tried 2. In J/m² over the chosen one they had 0.00, 0.06 in r²SCAN+rVV10, roughly, and 0.00, 0.10 on PET-MAD."}}, "r²SCAN+rVV10_structure": {"formula": "Sc24N72Al48Pd50", "cell_A": [[5.636, 0.0, 0.0], [-2.818, 14.715, 0.0], [-1.373, -3.597, 29.064]], "only_these_atoms_are_printed": "those from 0.7 Å inside the outermost cations' planes to 3.7 Å outside", "atoms_x_y_z_A": "Pd -1.12 7.61 -2.66; Pd 1.71 7.45 -2.66; Pd 1.67 4.76 -2.60; Pd 4.51 2.11 -2.47; Pd 1.66 2.13 -2.47; Pd 4.53 4.87 -2.42; Pd 1.67 14.11 -2.38; Pd -1.14 11.46 -2.26; Pd -1.11 14.21 -2.21; Pd 1.69 11.26 -2.09; N -1.09 8.20 -0.67; N 1.76 3.35 -0.66; N 1.74 6.98 -0.64; N 1.80 13.16 -0.49; N 4.59 2.01 -0.46; N -0.99 11.77 -0.29; N -0.82 5.12 -0.28; N 2.02 10.11 -0.17; Sc 2.74 5.18 -0.14; N 2.03 0.19 -0.12; Sc -0.05 9.94 -0.08; Al -0.03 6.80 -0.06; Al 2.80 8.40 -0.06; Al 0.00 3.47 -0.01; Sc 5.59 0.24 0.00; Al 2.80 1.91 0.03; Al 0.05 13.25 0.14; Al 2.86 11.75 0.17; N 2.90 11.86 16.68; N 2.91 8.24 16.70; N -0.17 10.03 16.78; N 0.05 13.26 16.78; N 5.51 0.29 16.81; N 0.09 6.93 16.81; N 2.63 5.10 16.82; N 0.04 3.37 16.84; N 2.85 1.95 16.88; Al 1.89 13.38 17.12; Sc 1.94 10.04 17.13; Al -0.94 11.69 17.17; Al 1.91 6.77 17.30; Sc -0.95 5.16 17.36; Al -0.98 8.40 17.37; Al 1.84 3.48 17.42; Al 4.68 1.88 17.43; Sc 1.81 0.23 17.66; Pd 0.36 12.63 19.06; Pd 3.17 12.54 19.10; Pd 0.24 9.82 19.22; Pd 0.34 7.06 19.36; Pd 3.13 9.80 19.44; Pd 3.18 7.11 19.49; Pd 3.12 4.41 19.57; Pd 0.35 4.35 19.61; Pd 3.16 1.73 19.69; Pd 0.31 1.71 19.73; Pd -1.09 14.31 20.66; Pd 1.75 14.32 20.70"}}, "notes_on_the_results": {"doubts": ["In this stack, the bottom electrode's plane 3, counted from the film, rearranged, with atoms 0.4 Å (rms) from its crystal's sites.", "In this stack, the top electrode's planes 2 and 3, counted from the film, rearranged, with atoms up to 0.4 Å (rms) from its crystal's sites."]}, "run_times": ["r²SCAN+rVV10 relaxation of the film's bulk crystal in VASP (12 atoms): 1,844 s on 32 vCPUs (AMD EPYC).", "r²SCAN+rVV10, PBEsol, LDA, RPBE, TASK band edges of the film's bulk crystal in VASP (12 atoms): 82 s on 32 vCPUs (Intel Xeon).", "HSE06 band edges of the film's bulk crystal in VASP (12 atoms): 927 s on 32 vCPUs (AMD EPYC).", "r²SCAN+rVV10 Berry phases and PBEsol optical permittivity of the film's bulk crystal in VASP (12 atoms): 672 s on 32 vCPUs (AMD EPYC).", "r²SCAN+rVV10 relaxation of an electrode's bulk crystal in VASP (4 atoms): 240 s on 16 vCPUs (AMD EPYC).", "search for an interface's structure with the learned potential PET-MAD, 2 runs (122 atoms): 568 to 758 s each on 32 vCPUs (AMD EPYC).", "first relaxation of a capacitor with the learned potential PET-MAD, 3 runs (158 to 194 atoms): 13 to 33 s each on 8 vCPUs (AMD EPYC, Intel Xeon).", "r²SCAN+rVV10 relaxation of a capacitor in VASP, with steps from PET-MAD, 3 runs (158 to 194 atoms): 2,924 to 16,273 s each on 32 vCPUs (AMD EPYC, Intel Xeon).", "r²SCAN+rVV10 single point of a capacitor in VASP, with Bader charges by critic2 (194 atoms): 2,179 s on 32 vCPUs (Intel Xeon).", "PBEsol, LDA, RPBE single points of a capacitor in VASP (194 atoms): 2,312 s on 32 vCPUs (AMD EPYC).", "PBEsol single point of a capacitor in VASP (194 atoms): 1,824 s on 32 vCPUs (AMD EPYC).", "r²SCAN+rVV10 single point of a capacitor with spin in VASP (194 atoms): 3,603 s on 32 vCPUs (Intel Xeon).", "TASK single point of a capacitor in VASP (194 atoms): 2,436 s on 32 vCPUs (AMD EPYC).", "r²SCAN+rVV10 band edges and Berry phase of a crystal that repeats the film's middle in VASP (12 atoms): 86 s on 32 vCPUs (Intel Xeon)."]}